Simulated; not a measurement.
{"formula": "NaTl4In3Br8", "space_group": "R-3m", "property": "Bader charges", "method": {"name": "r²SCAN+rVV10, with Bader's analysis of the density", "program": "our DFT code", "known_error": "In our tests on over 100 crystals, our DFT code's and VASP's mean charges of an element differed by 0.01 e in the median, and by about 0.3 e at most, in perchlorates, where our DFT code's match a calculation with all the electrons."}, "notes": ["Sites are numbered by element in the order of the structure's list, and are given only where an element's atoms differ by 0.05 e or more.", "A Bader charge is not an oxidation state: in a salt it's usually smaller, and in an alloy it also counts how the atoms share the space.", "Our own script averages the atoms' charges, and gives any maximum of the density on a bond between two like atoms of a non-metal or metalloid to those atoms.", "The values leave out spin–orbit coupling.", "The remaining notes are on the crystal's structure and ground state.", "Without spin–orbit coupling, the gap in r²SCAN+rVV10 of a halide of Tl or Pb is typically about 10% too narrow.", "With spin–orbit coupling a gap in r²SCAN+rVV10 is usually too narrow, so it needn't be nearer the real one than the gap without."], "values": {"mean_charges_e": {"Na": 0.89, "Tl": 0.66, "In": 0.72, "Br": -0.71}, "charges_of_unlike_sites_e": {"Tl1": 0.7, "Tl2": 0.65}, "mean_basin_volumes_Å3": {"Na": 10.7, "Tl": 32.9, "In": 30.8, "Br": 39.7}}, "structure": {"cell": {"a": 9.23, "c": 22.459}, "sites": [["Na", "3a", 0, 0, 0], ["Tl", "3b", 0, 0, 0.5], ["Tl", "9d", 0.5, 0, 0.5], ["In", "9e", 0.5, 0, 0], ["Br", "6c", 0, 0, 0.251], ["Br", "18h", 0.1589, 0.8411, 0.0786]], "relaxed_in": "r²SCAN+rVV10", "starting_structure": "a calculated one from the Alexandria database"}, "ground_state": {"method": "r²SCAN+rVV10", "program": "our DFT code", "energy_above_hull_meV_per_atom": 56, "magnetic_order": "none"}, "run_times": {"this_property": ["Our DFT code, r²SCAN+rVV10 single point with Bader charges (16 atoms, 4×4×4 k-mesh): 41 s on 4 vCPUs (Intel Xeon)."]}}